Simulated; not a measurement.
{"formula": "Ca2CrSbO6", "space_group": "P2_1/c", "property": "Bader charges", "method": {"name": "r²SCAN+U (U = 1 eV on Cr), with Bader's analysis of the density", "program": "our DFT code", "known_error": "In our tests on over 100 crystals, our DFT code's and VASP's mean charges of an element differed by 0.01 e in the median, and by about 0.3 e at most, in perchlorates, where our DFT code's match a calculation with all the electrons."}, "notes": ["A Bader charge is not an oxidation state: in a salt it's usually smaller, and in an alloy it also counts how the atoms share the space.", "Our own script averages the atoms' charges, and gives any maximum of the density on a bond between two like atoms of a non-metal or metalloid to those atoms.", "The values leave out spin–orbit coupling.", "The remaining notes are on the crystal's structure and ground state.", "In our tests on oxides, the gap in r²SCAN with a U missed measured ones by 0.5 eV on average, and was about as often too wide as too narrow.", "r²SCAN+U can choose the wrong magnetic order, or give one to a crystal that really has none."], "structure": {"cell": {"a": 5.403, "b": 5.518, "c": 9.385, "beta": 124.92}, "sites": [["Ca", "4e", 0.2375, 0.0485, 0.7493], ["Cr", "2a", 0, 0, 0], ["Sb", "2d", 0.5, 0, 0.5], ["O", "4e", 0.1593, 0.2044, 0.4542], ["O", "4e", 0.2506, 0.7074, 0.4528], ["O", "4e", 0.3403, 0.0266, 0.251]], "relaxed_in": "r²SCAN+U (U = 1 eV on Cr)", "starting_structure": "a calculated one from the Open Quantum Materials Database"}, "values": {"mean_charges_e": {"Ca": 1.6, "Cr": 1.91, "Sb": 3.06, "O": -1.36}, "mean_basin_volumes_Å3": {"Ca": 11.2, "Cr": 7.7, "Sb": 8.6, "O": 12.6}}, "ground_state": {"method": "r²SCAN+U", "program": "our DFT code", "energy_above_hull_meV_per_atom": 0, "magnetic_order": "ferromagnetic"}, "run_times": {"this_property": ["Our DFT code, r²SCAN+U single point with Bader charges (20 atoms, 192 k-points, spin-polarised): 37 s on 16 vCPUs (AMD EPYC)."]}}